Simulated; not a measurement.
{"material": "amorphous Si₉₃Al₇ oxynitride with 37% N", "family": "silicate glasses and oxynitrides", "design": {"base": "Si", "second": "Al", "second_percent": 7, "third": null, "third_percent": 0, "fourth": null, "fourth_percent": 0, "nitrogen": 37}, "nominal_atomic_percent": {"Al": 2.63, "N": 23.08, "O": 39.3, "Si": 34.99}, "method": "One cell of this glass, which learned potentials quenched from the melt and DFT then relaxed. One cell's values scatter about the glass's. Springs kept the hot anions from pairing. So fast a quench leaves more disorder than a real glass has, and the composition may really crystallise or unmix. VASP then calculated the cells in r²SCAN+rVV10 at one k-point, without spin. A cell counts as relaxed if no force is over 0.15 eV/Å. A learned potential proposes how the ions follow a strain or a field, and directions in which it slides are pinned. That can leave one cell's modulus a fifth too high. The moduli are Voigt's averages, an upper bound. Neighbours are counted within 1.32 times the cation's usual distance to its three nearest anions, and their means are over the cations. The mean bond length averages each kind of bond's median. The formation energy is from the elements' crystals and molecules, whose runs had their own cutoff and k-meshes, with no correction. The electrons' responses are plain r²SCAN's. The spectrum is of independent electrons on a finer mesh, with the empty bands raised by HSE06's shift. Tauc's line is fitted where α is 30,000 to 200,000 per cm, and no gap is given where it ends well below the cells' lowest transitions. The index is at 633 nm, from ε∞ in a finite field, with that spectrum's dispersion.", "check_against_measurements": {"summary": "Against measurements on dense films and bulk glasses of oxides and oxynitrides, this method's mean error, and its root-mean-square error in a change, were: density 1% low and 5% (45 cases); Young's modulus 18% low and 21% (29 cases); index 1% high and 3% (34 cases); dielectric constant κ 3% low and 37% (76 cases); Tauc gap 13% low and 23% (31 cases, and 1 with no value). Over amorphous materials of all sorts, they were 1% high and 2% for 50 bond lengths, and 1% high and 13% for 53 coordination numbers. No formation energy or thermal conductivity was compared.", "properties": {"density": {"bar": "met", "least_change_taken_as_resolved": "12%"}, "Young's modulus": {"bar": "missed, with an error in a change of 21% (23% among films), against a bar of 11% and 64% for predicting no change", "least_change_taken_as_resolved": "26%"}, "refractive index": {"bar": "missed, with an error in a change of 4.1% among films, against a bar of 3.5% and 19% for predicting no change", "least_change_taken_as_resolved": "7%"}, "dielectric constant κ": {"bar": "missed, with an error in a change of 37% (45% among films), against a bar of 15% and 90% for predicting no change", "least_change_taken_as_resolved": "57%"}, "Tauc gap": {"bar": "missed, with an error in a change of 23%, against a bar of 9% and 39% for predicting no change", "least_change_taken_as_resolved": "26%"}, "mean bond length": {"bar": "missed, with an error in a change of 2.7% among films, against a bar of 2% and 22% for predicting no change", "least_change_taken_as_resolved": "4%"}, "mean coordination number": {"bar": "missed, with an error in a change of 13% (15% among films), against a bar of 10% and 69% for predicting no change", "least_change_taken_as_resolved": "17%"}}}, "atoms_in_the_cell": {"Al": 3, "N": 23, "O": 38, "Si": 34}, "density_g_per_cm3": 2.744, "youngs_modulus_gpa": 153.741, "mean_coordination": 4.0, "mean_bond_length_angstrom": 1.688, "formation_energy_ev_per_atom": -2.158, "bulk_modulus_gpa": 107.829, "shear_modulus_gpa": 60.894, "failures": [], "structure_from_the_learned_potential": {"cubic_cell_side_angstrom": 10.613, "positions_angstrom": {"Al": [[3.996, 8.742, 9.093], [8.126, 4.928, 9.693], [9.862, 7.95, 5.201]], "N": [[2.465, 2.508, 4.198], [7.53, 5.393, 7.82], [8.962, 9.536, 4.646], [6.76, 2.4, 7.715], [3.193, 8.239, 5.416], [4.784, 2.288, 2.062], [0.277, 8.256, 3.487], [10.17, 2.919, 4.081], [7.032, 5.997, 3.13], [9.317, 9.843, 1.769], [4.898, 4.529, 7.514], [0.697, 0.739, 0.429], [9.032, 7.173, 1.751], [6.255, 8.66, 4.449], [5.421, 6.856, 6.316], [4.817, 4.303, 3.975], [4.942, 2.89, 9.599], [7.142, 4.38, 5.59], [6.764, 8.62, 1.647], [4.655, 7.096, 3.415], [1.193, 3.134, 1.808], [6.007, 0.927, 0.057], [1.028, 2.469, 6.585]], "O": [[7.25, 5.657, 0.392], [9.71, 5.634, 9.803], [9.836, 4.397, 6.358], [0.151, 9.546, 9.305], [8.357, 8.796, 10.063], [9.529, 8.471, 7.532], [4.163, 7.021, 8.744], [0.566, 7.007, 5.838], [2.939, 1.896, 0.194], [9.021, 1.85, 6.337], [6.951, 0.236, 5.948], [2.53, 3.586, 8.542], [2.646, 9.465, 9.977], [7.087, 8.325, 7.837], [8.379, 6.802, 5.888], [1.533, 5.172, 0.065], [9.082, 4.528, 2.01], [4.859, 1.481, 4.328], [2.767, 5.983, 6.82], [3.751, 2.23, 6.846], [0.514, 2.896, 9.653], [6.997, 0.431, 3.335], [4.014, 9.648, 7.576], [2.52, 5.842, 4.339], [2.526, 0.27, 5.642], [1.745, 0.938, 8.594], [0.681, 7.495, 0.645], [0.334, 0.649, 3.031], [1.427, 9.124, 7.107], [5.302, 9.011, 10.146], [7.76, 3.213, 9.943], [3.202, 5.021, 2.032], [4.824, 10.285, 2.055], [0.96, 7.053, 8.73], [7.369, 3.257, 3.322], [8.161, 0.135, 8.232], [9.121, 1.965, 1.727], [0.687, 5.752, 2.534]], "Si": [[2.151, 6.822, 5.575], [6.533, 4.532, 3.974], [1.346, 2.496, 8.302], [0.513, 6.311, 10.101], [5.766, 9.853, 0.761], [10.026, 9.679, 3.335], [6.453, 4.025, 7.139], [7.301, 10.019, 4.599], [6.248, 7.613, 2.996], [1.372, 2.289, 0.332], [2.512, 1.865, 5.852], [4.25, 6.126, 7.437], [8.366, 8.578, 1.073], [7.718, 1.162, 7.015], [6.546, 2.244, 9.515], [1.002, 2.338, 3.328], [4.815, 7.846, 5.0], [0.441, 8.452, 8.151], [1.418, 10.436, 9.773], [6.966, 6.983, 6.998], [4.116, 2.768, 3.586], [10.163, 2.867, 5.816], [4.043, 3.221, 8.168], [2.871, 9.54, 6.481], [8.912, 3.151, 2.821], [5.487, 0.906, 2.917], [3.826, 5.623, 3.414], [8.331, 9.152, 8.493], [8.066, 5.78, 1.761], [4.559, 1.983, 0.392], [1.643, 4.816, 1.635], [8.464, 5.184, 6.315], [10.057, 0.679, 1.492], [0.09, 7.218, 2.151]]}}, "structure_relaxed_by_dft": {"cubic_cell_side_angstrom": 10.596, "positions_angstrom": {"Al": [[3.996, 8.731, 9.082], [8.126, 4.927, 9.676], [9.835, 7.943, 5.22]], "N": [[2.457, 2.513, 4.184], [7.527, 5.396, 7.812], [8.95, 9.531, 4.655], [6.746, 2.396, 7.707], [3.179, 8.224, 5.399], [4.774, 2.277, 2.069], [0.279, 8.241, 3.504], [10.145, 2.91, 4.067], [7.029, 5.981, 3.126], [9.301, 9.814, 1.776], [4.896, 4.531, 7.514], [0.693, 0.731, 0.421], [9.029, 7.155, 1.744], [6.242, 8.65, 4.433], [5.403, 6.853, 6.315], [4.812, 4.296, 3.98], [4.93, 2.88, 9.586], [7.131, 4.377, 5.58], [6.75, 8.595, 1.632], [4.649, 7.076, 3.406], [1.172, 3.125, 1.798], [6.009, 0.939, 0.076], [1.025, 2.466, 6.567]], "O": [[7.237, 5.654, 0.382], [9.702, 5.648, 9.781], [9.823, 4.404, 6.334], [0.153, 9.522, 9.282], [8.349, 8.79, 10.047], [9.513, 8.447, 7.514], [4.155, 7.01, 8.756], [0.554, 6.988, 5.847], [2.928, 1.888, 0.204], [9.005, 1.856, 6.325], [6.929, 0.237, 5.948], [2.523, 3.582, 8.533], [2.652, 9.446, 9.971], [7.077, 8.325, 7.821], [8.354, 6.801, 5.868], [1.54, 5.157, 0.06], [9.069, 4.509, 1.994], [4.848, 1.47, 4.334], [2.759, 5.977, 6.822], [3.751, 2.238, 6.829], [0.489, 2.882, 9.622], [6.992, 0.43, 3.33], [3.996, 9.627, 7.562], [2.514, 5.825, 4.341], [2.528, 0.275, 5.614], [1.752, 0.93, 8.579], [0.702, 7.485, 0.657], [0.339, 0.636, 3.028], [1.403, 9.133, 7.068], [5.318, 9.027, 10.106], [7.762, 3.214, 9.927], [3.194, 4.986, 2.037], [4.814, 10.259, 2.058], [0.987, 7.049, 8.714], [7.346, 3.239, 3.306], [8.168, 0.145, 8.222], [9.098, 1.949, 1.718], [0.682, 5.734, 2.538]], "Si": [[2.138, 6.807, 5.571], [6.526, 4.52, 3.965], [1.343, 2.487, 8.28], [0.531, 6.311, 10.088], [5.767, 9.846, 0.761], [10.017, 9.664, 3.344], [6.444, 4.018, 7.129], [7.293, 10.002, 4.601], [6.24, 7.597, 2.986], [1.357, 2.287, 0.322], [2.512, 1.868, 5.834], [4.242, 6.123, 7.441], [8.357, 8.554, 1.073], [7.705, 1.166, 7.005], [6.54, 2.246, 9.506], [0.993, 2.326, 3.315], [4.805, 7.833, 4.989], [0.447, 8.434, 8.121], [1.419, 10.412, 9.759], [6.945, 6.98, 6.99], [4.11, 2.765, 3.588], [10.146, 2.869, 5.799], [4.037, 3.221, 8.157], [2.858, 9.528, 6.455], [8.89, 3.136, 2.81], [5.475, 0.898, 2.921], [3.818, 5.606, 3.412], [8.325, 9.145, 8.48], [8.058, 5.768, 1.754], [4.547, 1.992, 0.401], [1.634, 4.799, 1.633], [8.447, 5.183, 6.304], [10.031, 0.664, 1.476], [0.101, 7.21, 2.166]]}}, "run_times": ["melt and quench on the learned potential PET-MAD-S 1.6 (with VASP's single points, to correct its pressure), 6 runs (96 to 101 atoms): 6,114 to 8,277 s each on 4 vCPUs (AMD EPYC).", "r²SCAN+rVV10 relaxation in VASP, 6 runs (96 to 101 atoms): 213 to 512 s each on 16 vCPUs (AMD EPYC).", "r²SCAN response to a field in VASP, 4 runs (101 atoms): 1,028 to 1,506 s each on 16 vCPUs (AMD EPYC).", "r²SCAN response to a field in VASP (again, by damped steps, as the Born charges had missed their sum rule), 2 runs (101 atoms): 1,107 to 2,225 s each on 16 vCPUs (AMD EPYC).", "r²SCAN+rVV10 force constants in VASP, 4 runs (101 atoms): 440 to 708 s each on 16 vCPUs (AMD EPYC).", "r²SCAN+rVV10 elastic constants in VASP, 6 runs (96 to 101 atoms): 576 to 1,299 s each on 16 vCPUs (AMD EPYC, Intel Xeon).", "HSE06 levels in VASP, 4 runs (101 atoms): 117 to 405 s each on 16 vCPUs (AMD EPYC).", "r²SCAN optical spectrum in VASP, 4 runs (101 atoms): 381 to 745 s each on 16 vCPUs (AMD EPYC)."]}